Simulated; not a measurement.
{"formula": "Ni3CuZn2", "space_group": "P4/mmm", "property": "electric field gradients and quadrupole couplings", "method": {"name": "r²SCAN", "program": "our DFT code", "known_error": "In our tests on 74 crystals, 83 quadrupole couplings of various elements lay typically 10% from the measured ones, and within 25% four times in five, though small ones can be far off."}, "notes": ["The gradients are for atoms at rest. Vzz is the tensor's principal value of largest size. A coupling is the size of eQVzz/h, for the isotope's tabulated quadrupole moment Q (Stone, IAEA, INDC(NDS)-0833, 2021). A site's number counts its element's sites in the structure's order."], "caution": "Some of these results are doubtful; see the notes after them.", "values": {"sites": {"Ni1": {"Vzz_1e21_V_per_m2": -0.87, "asymmetry": 0.0, "isotope": "61Ni", "quadrupole_coupling_size_MHz": 3.41, "highest_NQR_line_MHz": 1.71}, "Ni2": {"Vzz_1e21_V_per_m2": 0.35, "asymmetry": 0.0, "isotope": "61Ni", "quadrupole_coupling_size_MHz": 1.36, "highest_NQR_line_MHz": 0.678}, "Cu": {"Vzz_1e21_V_per_m2": 0.73, "asymmetry": 0.0, "Vzz_axis": "along c", "isotope": "63Cu", "quadrupole_coupling_size_MHz": 3.87, "highest_NQR_line_MHz": 1.93}, "Zn": {"Vzz_1e21_V_per_m2": -0.22, "asymmetry": 0.0, "isotope": "67Zn", "quadrupole_coupling_size_MHz": 0.643, "highest_NQR_line_MHz": 0.193}}}, "structure": {"cell": {"a": 2.853, "c": 8.344}, "sites": [["Ni", "1a", 0, 0, 0], ["Ni", "2g", 0, 0, 0.3366], ["Cu", "1d", 0.5, 0.5, 0.5], ["Zn", "2h", 0.5, 0.5, 0.1713]], "relaxed_in": "r²SCAN", "starting_structure": "a calculated one from the Alexandria database"}, "ground_state": {"method": "r²SCAN", "program": "our DFT code", "energy_above_hull_meV_per_atom": 25, "magnetic_order": "none"}, "notes_on_the_results": {"notes": ["By Löwdin's projections, Cu's d orbitals hold 9.77 electrons, and dxy + dx²−y² − (dxz + dyz)/2 − dz² is +0.01, with z along the axis of Vzz. These counts move charge from anions to cations, so they compare only between sites with like neighbours, and to about 0.03 electron. A positive imbalance makes Vzz more positive, but uneven p orbitals, which aren't counted, often outweigh it.", "The gradient at Ni1 and Ni2 is less sure than the known error says. In our repeats of gradients over 0.3 × 10²¹ V/m² that passed our other checks, our DFT code's and VASP's sizes differed by over a quarter at 17 of 48 sites of Ni and 12 of 44 of Ir, against 4% of all others.", "At Ni1, Ni2 and Zn, a coarser mesh of k-points may change the gradient by up to a quarter, or by 0.04 × 10²¹ V/m² where it is small."]}, "run_times": {"this_property": ["Our DFT code, r²SCAN single point with electric field gradients (6 atoms, 5,600 k-points): 16 s on 16 vCPUs (AMD EPYC).", "Our DFT code, r²SCAN single point with electric field gradients (6 atoms, 2,704 k-points): 23 s on 4 vCPUs (AMD EPYC).", "Our DFT code, r²SCAN single point (6 atoms, 1,296 k-points): 20 s on 4 vCPUs (AMD EPYC).", "Together these used 7.1 vCPU-minutes."]}}